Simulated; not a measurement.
{"formula": "ScPt3", "space_group": "Pm-3m", "property": "relaxed structure and ground state", "method": {"name": "BLYP", "program": "dft", "in_general": "The crystal is relaxed with density functional theory in a plane-wave PAW code, using BLYP, a GGA functional, with spin. DFT starts from a learned potential's guess (PET-MAD or PET-OMat) where that lies near the starting structure, and from the starting structure too where the guess goes far. A few collinear magnetic orders are tried wherever a moment survives, and the relaxation keeps the starting symmetry unless such an order lowers it. All this is at 0 K, for perfectly ordered crystals, without zero-point energy, spin–orbit coupling, a Hubbard U or long-range dispersion forces."}, "structure": {"cell": {"a": 4.079}, "sites": [["Sc", "1a", 0, 0, 0], ["Pt", "3c", 0, 0.5, 0.5]], "relaxed_in": "BLYP", "starting_structure": "a measured one from the Crystallography Open Database", "before_relaxation": {"space_group": "Pm-3m", "cell": {"a": 3.954}, "sites": [["Sc", "1a", 0, 0, 0], ["Pt", "3c", 0, 0.5, 0.5]]}}, "values": {"volume_Å3_per_atom": 16.97, "density_g_per_cm3": 15.42, "formation_energy_eV_per_atom": -1.088, "band_gap_eV": 0.0, "magnetic_order": "none"}, "measured": ["Measured at an unlisted temperature: a = 3.954 Å (Bronger, Journal of the Less-Common Metals 12, 63, 1967; COD 1523300). The relaxed volume is 9.8% larger."], "notes_on_the_results": {"notes": ["Relaxed ScPt₃: space group Pm-3m, 4 atoms in the primitive cell, 16.97 Å³ per atom, 15.42 g/cm³", "Neighbours: Sc has 12 Pt at 2.88 Å [cuboctahedron]. Pt has 4 Sc at 2.88 Å and 8 Pt at 2.88 Å [cuboctahedron].", "Formation energy: −1.088 eV per atom, from hcp Sc (space group P6_3/mmc) and fcc Pt (space group Fm-3m).", "Magnetism: no moments. No lower state came from starting with parallel or opposed spins.", "Band gap (BLYP): none, so it is a metal. The density of states at the Fermi level, averaged over about 0.1 eV, is 0.86 per eV per atom."]}, "run_times": {"this_calculation": ["BLYP single point, 11 runs: from 3 s (4 atoms, 432 k-points, light settings) to 14 s (4 atoms, 500 k-points, spin-polarised, light settings) on 4 vCPUs, summing to 86 s.", "BLYP relaxation, 2 runs (4 atoms): 8 s (3,456 k-points, 4 steps) and 14 s (686 k-points, 5 steps) on 4 vCPUs.", "BLYP single point with band energies (4 atoms, 686 k-points, bands at 140 k-points): 4 s on 4 vCPUs (AMD EPYC).", "Together these used 7.5 vCPU-minutes."]}}